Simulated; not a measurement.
{"formula": "Cs3Ce2AgSe6", "space_group": "C2/m", "property": "relaxed structure and formation energy", "method": {"name": "r²SCAN+rVV10", "program": "dft", "known_error": "On compounds with a large volume per atom in our tests, it missed measured formation enthalpies by 0.06 eV per atom and volumes by 1.7% on average. Its competing phases and elements may have used any of our builds. Put on one zero, their energies agreed within 0.13 meV per atom in nine of ten, but about one magnetic run in fifty ended in another state."}, "notes": ["A learned potential took the relaxation's first steps, and DFT finished it. No distortion of lower symmetry was looked for, except any that an order of spins or orbitals brings, so the crystal may be unstable against one.", "The hull is built from a list of measured and predicted phases of these elements, in the same method. Most of those were relaxed by a learned potential and then loosely by DFT, which in a few left the potential's cell as it was.", "In our tests the cohesive energies of 22 transition metals missed by 0.4 eV per atom on average, and a compound carries its elements' errors in proportion.", "A label such as Cs1 counts that element's sites, in the structure's order.", "The formation energy is relative to bcc Cs, fcc Ag, fcc Ce and trigonal Se.", "Our list of phases has no other structure of this formula, so none was compared.", "r²SCAN leaves the 4f electron of trivalent Ce at the Fermi level, which can make an insulator a metal. A partly filled 4f shell has several states in r²SCAN, and a calculation can end in one that is up to 0.1 eV per atom above the lowest.", "r²SCAN+rVV10 puts Cu's and Ag's filled d levels too high, so such a compound's gap is typically 0.6 to 1.1 eV too narrow, and can close."], "caution": "Some of these results are doubtful; see the notes after them.", "structure": {"cell": {"a": 7.346, "b": 12.81, "c": 8.616, "beta": 106.19}, "sites": [["Cs", "2a", 0, 0, 0], ["Cs", "4g", 0, 0.3431, 0], ["Ag", "2d", 0, 0.5, 0.5], ["Ce", "4h", 0, 0.1672, 0.5], ["Se", "4i", 0.2183, 0, 0.6819], ["Se", "8j", 0.2373, 0.3251, 0.6906]], "relaxed_in": "r²SCAN+rVV10", "before_relaxation": {"source": "a calculated one from the Alexandria database", "space_group": "C2/m", "cell": {"a": 7.432, "b": 13.159, "c": 8.636, "beta": 106.07}, "sites": [["Cs", "2a", 0, 0, 0], ["Cs", "4g", 0, 0.3436, 0], ["Ag", "2d", 0, 0.5, 0.5], ["Ce", "4h", 0, 0.1668, 0.5], ["Se", "4i", 0.2205, 0, 0.6769], ["Se", "8j", 0.2396, 0.3213, 0.6908]]}}, "values": {"formation_energy_eV_per_atom": -1.524, "energy_above_hull_meV_per_atom": 77, "cohesive_energy_eV_per_atom": 4.06, "band_gap_eV": 0.79, "gap_is_direct": true, "least_direct_gap_eV": 0.79, "density_g_per_cm3": 5.38, "volume_Å3_per_atom": 32.44, "magnetic_order": "none", "dimensions_of_bonding": 3, "is_polar": false, "nearest_neighbours_Å": {"Ce–Se": 2.86, "Ag–Se": 2.92, "Cs–Se": 3.54}, "neighbours": {"Cs1": "6 Se (2 at 3.54 and 4 at 3.60 Å)", "Cs2": "6 Se (2 at 3.55, 2 at 3.56 and 2 at 3.58 Å)", "Ag": "6 Se (2 at 2.92 and 4 at 3.03 Å) [AgSe₆ octahedron, angles 84 to 96°]", "Ce": "6 Se (2 at 2.86 and 4 at 2.87 Å) [CeSe₆ octahedron, angles 83 to 94°]", "Se1": "2 Ce at 2.87 Å, 1 Ag at 2.92 Å and 3 Cs (1 at 3.54 and 2 at 3.56 Å)", "Se2": "2 Ce at 2.86 and 2.87 Å, 1 Ag at 3.03 Å and 3 Cs (1 at 3.55, 1 at 3.58 and 1 at 3.60 Å)"}, "lowest_mixture_of_other_formulas": [{"formula": "CsCeAgSe3", "space_group": "Cmcm", "share_of_atoms": 0.5, "formation_energy_eV_per_atom": -1.46, "structure_is_by_analogy": true}, {"formula": "CsCeSe2", "space_group": "R-3m", "share_of_atoms": 0.333, "formation_energy_eV_per_atom": -2.023, "structure_is_by_analogy": true}, {"formula": "Cs2Se2", "space_group": "Pbam", "share_of_atoms": 0.167, "formation_energy_eV_per_atom": -1.179, "structure_is_by_analogy": true}], "energy_above_that_mixture_meV_per_atom": 77}, "notes_on_the_results": {"notes": ["Through its 6 Se, Ag shares edges with 6 Ce. Through its 6 Se, Ce shares edges with 3 Ag and 3 Ce. That count leaves out Cs.", "No moments survive from a start with parallel spins.", "The band gap is direct, at a point near k = (0.16, 0, −0.34). The conduction bands are as low at the zone-boundary point k = (0, 0, 0.5), to within 0.01 eV. Here k is in the reciprocal axes of the conventional cell.", "Its Ce comes out tetravalent, with no moment, which is doubtful in a compound without N, O, F or Cl: in our tests Ce was trivalent in all 30 such compounds that had a gap and a measured structure, though most of their formulas ask for that. So the real crystal, if it exists, may have moments on Ce, and then a narrower gap or none, whatever the method's usual error."]}, "run_times": {"relaxation_and_ground_state": ["The learned potential PET-MAD, first guess at the structure, which DFT may not use (12 atoms): 17 s on 4 vCPUs (AMD EPYC).", "r²SCAN+rVV10 single point (12 atoms, 3×3×3 k-mesh, spin-polarised): 33 s on 4 vCPUs (Intel Xeon).", "r²SCAN+rVV10 single point, 2 runs (12 atoms): 15 s (128 k-points) and 19 s (100 k-points) on 16 vCPUs (Intel Xeon).", "r²SCAN+rVV10 relaxation (12 atoms, 48 k-points, 5 steps): 17 s on 16 vCPUs (Intel Xeon).", "r²SCAN+rVV10 single point with band energies, 2 runs (12 atoms, 80 k-points): 18 s (bands at 49 k-points) and 24 s (bands at 111 k-points) on 16 vCPUs (Intel Xeon).", "Together these used 28 vCPU-minutes."]}}